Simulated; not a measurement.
{"formula": "ThOS", "space_group": "P4/nmm", "property": "Seebeck coefficient against doping and temperature", "of": {"carriers": "electrons"}, "method": {"name": "Boltzmann equation at a constant relaxation time, on r²SCAN's bands with spin–orbit coupling", "program": "The DFT code and BoltzTraP2 26.3.1", "known_error": "In our only tests with gaps over 1 eV in r²SCAN, on three oxides and TiCoSb, whose gaps reach 2.2 eV, it fell short of all 14 measured coefficients, typically by a third."}, "notes": ["BoltzTraP2 interpolated the bands from 98 k-points that symmetry leaves distinct, and misses further points near the edges by about 1 meV.", "Each mass is that of one parabolic band with as many electrons and the same conductivity or Seebeck coefficient.", "The values without an axis are for grains of all orientations side by side.", "While one sign of carrier conducts, the coefficient depends on how the relaxation time changes with energy, and not on its length. The second set of values has scattering in proportion to the density of states, which in doped crystals missed measurements by more, nearly always falling short, and sometimes had the wrong sign.", "The highest power factor is sought among the dopings of 10¹⁷ to 10²¹ per cm³ that give the coefficient the carriers' own sign, and leave the Fermi level within 0.5 eV of the gap.", "Doping only moves the Fermi level in the static crystal's bands, which is crude at 10²¹ per cm³. Phonon drag and polarons are left out, and whether the crystal can be so doped or so heated isn't calculated.", "The remaining notes are on the crystal's structure and ground state.", "The gap in r²SCAN is typically 20 to 30% too narrow, by our tests.", "With spin–orbit coupling a gap in r²SCAN is usually too narrow, so it needn't be nearer the real one than the gap without."], "caution": "Some of these results are doubtful; see the notes after them.", "values": {"net_doping_per_cm3": [1e+18, 1e+19, 1e+20, 1e+21], "seebeck_coefficient_microvolt_per_K": {"300 K": [-414, -222, -73, null], "600 K": [-504, -308, -132, null], "900 K": [-557, -360, -175, null]}, "seebeck_coefficient_with_scattering_by_density_of_states_microvolt_per_K": {"300 K": [-364, -178, -48, null], "600 K": [-455, -260, -93, null], "900 K": [-506, -310, -130, null]}, "seebeck_coefficient_by_axis_microvolt_per_K": {"a": {"300 K": [-414, -222, -73, null], "600 K": [-504, -308, -132, null], "900 K": [-557, -360, -175, null]}, "c": {"300 K": [-414, -222, -74, null], "600 K": [-504, -308, -131, null], "900 K": [-556, -360, -174, null]}}, "conductivity_over_relaxation_time_1e18_per_ohm_m_s": {"300 K": [0.055, 0.55, 5.3, null], "600 K": [0.054, 0.54, 5.2, null], "900 K": [0.052, 0.52, 5.1, null]}, "conductivity_over_relaxation_time_by_axis_1e18_per_ohm_m_s": {"a": {"300 K": [0.069, 0.68, 6.6, null], "600 K": [0.067, 0.66, 6.5, null], "900 K": [0.065, 0.65, 6.3, null]}, "c": {"300 K": [0.029, 0.29, 2.8, null], "600 K": [0.028, 0.28, 2.7, null], "900 K": [0.027, 0.27, 2.6, null]}}, "undoped_seebeck_coefficient_microvolt_per_K": {"900 K": -197}, "undoped_seebeck_coefficient_with_scattering_by_density_of_states_microvolt_per_K": {"900 K": -590}, "undoped_seebeck_coefficient_by_axis_microvolt_per_K": {"a": {"900 K": -266}, "c": {"900 K": 51}}, "undoped_conductivity_over_relaxation_time_1e18_per_ohm_m_s": {"900 K": 0.00087}, "undoped_conductivity_over_relaxation_time_by_axis_1e18_per_ohm_m_s": {"a": {"900 K": 0.001}, "c": {"900 K": 0.00057}}, "undoped_carriers_of_each_sign_per_cm3": {"900 K": 1e+16}, "fermi_level_above_the_conduction_band_bottom_eV": {"300 K": [-0.06, 0.01, 0.14, null], "600 K": [-0.17, -0.05, 0.12, null], "900 K": [-0.31, -0.13, 0.09, null]}, "conductivity_mass_in_electron_masses": {"300 K": [0.51, 0.51, 0.53, null], "600 K": [0.52, 0.53, 0.54, null], "900 K": [0.54, 0.54, 0.56, null]}, "seebeck_mass_in_electron_masses": {"300 K": [0.54, 0.54, 0.55, null], "600 K": [0.54, 0.54, 0.55, null], "900 K": [0.55, 0.55, 0.55, null]}, "highest_power_factor_over_relaxation_time_1e10_W_per_m_K2_s": {"300 K": 3.3, "600 K": 9.0, "900 K": 16}, "doping_at_that_power_factor_per_cm3": {"300 K": 4e+19, "600 K": 1e+20, "900 K": 2e+20}, "seebeck_coefficient_at_that_power_factor_microvolt_per_K": {"300 K": -130, "600 K": -134, "900 K": -137}, "gap_of_these_bands_eV": 1.41}, "structure": {"origin_choice": 2, "cell": {"a": 3.977, "c": 6.772}, "sites": [["Th", "2c", 0.25, 0.25, 0.1995], ["O", "2a", 0.75, 0.25, 0], ["S", "2c", 0.25, 0.25, 0.6393]], "relaxed_in": "r²SCAN", "starting_structure": "a measured one from the Crystallography Open Database"}, "ground_state": {"method": "r²SCAN", "program": "dft", "energy_above_hull_meV_per_atom": 0, "magnetic_order": "none"}, "notes_on_the_results": {"notes": ["The bands have a gap of 1.41 eV, against a gap of 1.53 eV without spin–orbit coupling. r²SCAN puts empty f bands too low and filled ones too high, so these results would be unreliable if the narrow f bands of Th lay near a band edge, which this calculation doesn't tell.", "Within 0.3 eV of their bottom, the conduction bands have minima at Γ (one valley).", "The undoped values hang on the gap, and the coefficient above all on the assumption that electrons and holes have the same relaxation time. At 900 K they hold only for a perfect crystal, since a real one's defects can outnumber so few carriers. At 300 and 600 K the gap is too wide for the sums to give them.", "A null Seebeck coefficient at one doping is where the Fermi level would lie over 0.5 eV beyond the gap, which wasn't calculated."]}, "run_times": {"this_property": ["r²SCAN+SOC single point with band energies (6 atoms, 96 k-points, bands at 50 k-points): 7 s on 16 vCPUs (Intel Xeon).", "r²SCAN+SOC single point with band energies, 2 runs (6 atoms, 96 k-points): 13 s (bands at 24 k-points) and 19 s (bands at 44 k-points) on 4 vCPUs (Intel Xeon).", "BoltzTraP2, band interpolation and Boltzmann transport (6 atoms, 5 bands, 98 irreducible k-points): 4 s on 4 vCPUs (Intel Xeon).", "BoltzTraP2, band interpolation and search for valleys (6 atoms, 5 bands, 98 irreducible k-points): 4 s on 4 vCPUs (Intel Xeon).", "Together these used 4.5 vCPU-minutes."]}}